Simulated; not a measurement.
{"formula": "Ag3Br2F", "space_group": "Cmc2_1", "property": "orbital make-up of the electronic states", "method": {"name": "r²SCAN, with Löwdin's projections of the states", "program": "our DFT code", "known_error": "In our tests on 61 crystals, our DFT code and VASP agreed within 0.05 eV on a centre and 1 point on a share nine times in ten, but another choice of orbitals often changes a share by 10 to 60% of itself, and typically moves a centre by 0.1 eV, or by 0.3 for an early metal's d and 0.7 for a metal's p."}, "notes": ["Our DFT code projects the states on free atoms' orbitals, made orthogonal by Löwdin's method, and our own script averages over energy, so counts and shares are approximate.", "A shell's centre is the mean energy of the middle 80% of its filled states, over all its element's atoms, and its marks are the means around their 10% and 90% points. Its count includes its share of the bonds, so a formally empty shell has one too.", "What a shell has below the lowest energy that is counted, as in the 2s bands of N, O and F, is left out, so its count can be short.", "Energies are from the valence-band top, and states are counted down to −12 eV. A shell may have gaps between its marks, so its centre is a mean and needn't be a level. Weight in a distant band can pull a mark far out, and the centre too.", "The shares of the highest filled and the lowest empty state are means over any states that are degenerate with them. Those within 0.3 eV can differ, since a flatter band nearby can outweigh that state.", "These states are calculated without spin–orbit coupling, which would split Br 4p.", "The remaining notes are on the crystal's structure and ground state.", "r²SCAN puts Cu's and Ag's filled d levels too high, so such a compound's gap is typically 1 to 2 eV too narrow, and can close."], "caution": "Some of these results are doubtful; see the notes after them.", "values": {"filled_shells": {"Ag 4d": {"electrons_per_atom": 9.9, "centre_eV": -2.43, "lower_mark_eV": -4.1, "upper_mark_eV": -1.2}, "Br 4p": {"electrons_per_atom": 5.5, "centre_eV": -3.09, "lower_mark_eV": -4.8, "upper_mark_eV": -0.7}, "F 2p": {"electrons_per_atom": 5.7, "centre_eV": -3.93, "lower_mark_eV": -4.9, "upper_mark_eV": -1.3}}, "shares_within_0.3_eV_of_the_valence_band_top_percent": {"Br 4p": 51, "Ag 4d": 44, "F 2p": 3, "the rest": 2}, "shares_within_0.3_eV_of_the_conduction_band_bottom_percent": {"Br 4p": 8, "Ag 4d": 5, "F 2p": 1, "the rest": 87}, "shares_of_the_highest_filled_state_percent": {"Br 4p": 53, "Ag 4d": 42, "F 2p": 4, "the rest": 1}, "shares_of_the_lowest_empty_state_percent": {"Ag 4d": 5, "Br 4p": 4, "the rest": 90}}, "structure": {"cell": {"a": 12.235, "b": 7.003, "c": 6.048}, "sites": [["Ag", "4a", 0, 0.0604, 0], ["Ag", "8b", 0.143, 0.4726, 0.3816], ["Br", "8b", 0.161, 0.1752, 0.6735], ["F", "4a", 0, 0.3752, 0.1254]], "relaxed_in": "r²SCAN", "starting_structure": "a calculated one from the Alexandria database"}, "ground_state": {"method": "r²SCAN", "program": "our DFT code", "energy_above_hull_meV_per_atom": 10, "magnetic_order": "none"}, "notes_on_the_results": {"notes": ["The rest of the states lies in shells that aren't named, such as most elements' outer s, or in no orbital, as between the atoms. At the conduction-band bottom it is so large that the named shells are a poor description. Most metals' empty p shells aren't projected on, so their neighbours' counts and shares take in part of that weight."]}, "run_times": {"this_property": ["Our DFT code, r²SCAN single point with density of states (12 atoms, 5×5×5 k-mesh, 9×9×9 k-mesh for the density of states): 50 s on 16 vCPUs (Intel Xeon)."]}}